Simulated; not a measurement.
{"formula": "K3(O2)2Cl", "space_group": "Immm", "property": "refractive index and optical absorption", "method": {"name": "r²SCAN by independent particles, moved to HSE06's gap, without excitons, local fields, phonons or spin–orbit coupling", "program": "dft", "known_error": "We have no test on magnets, and in our tests on 54 other crystals with direct gaps over 1.2 eV, it missed the refractive index measured below the gap by 3% on average."}, "notes": ["The onsets share the error of HSE06's gap. We have no test on such magnets, and in our tests on 44 magnetic insulators of 3d metals HSE06 missed the measured gap by 0.7 eV on average.", "Coordinates of k are in the reciprocal axes of the conventional cell.", "The remaining notes are on the crystal's structure and ground state.", "Where the moments lie on non-metals, the gap in r²SCAN can be far narrower than a hybrid functional's.", "r²SCAN can choose the wrong magnetic order, or give one to a crystal that really has none."], "caution": "The crystal's structure or ground state is in some doubt; see the notes after the results.", "values": {"refractive_index_at_long_wavelengths": 1.58, "electronic_permittivity": 2.51, "refractive_index_at_589_nm": 1.76, "refractive_index_at_589_nm_by_polarisation": {"along a": 1.58, "along b": 1.74, "along c": 1.95}, "birefringence_at_long_wavelengths": 0.229, "birefringence_at_589_nm": 0.366, "abbe_number": null, "onset_of_direct_absorption_at_1_per_μm_eV": 2.38, "onset_above_band_gap_eV": 0.25, "onset_of_direct_absorption_at_10_per_μm_eV": 2.46, "direct_absorption_at_589_nm_per_μm": 0, "efficiency_of_an_ideal_solar_cell_0.5_μm_thick_by_direct_absorption_percent": 11.3}, "structure": {"cell": {"a": 4.021, "b": 4.256, "c": 19.724}, "sites": [["K", "2a", 0, 0, 0], ["K", "4i", 0, 0, 0.3356], ["Cl", "2c", 0.5, 0.5, 0], ["O", "4i", 0, 0, 0.1344], ["O", "4i", 0, 0, 0.202]], "relaxed_in": "r²SCAN", "starting_structure": "a calculated one from the Alexandria database"}, "ground_state": {"method": "r²SCAN", "program": "dft", "energy_above_hull_meV_per_atom": 39, "magnetic_order": "ferromagnetic", "kind_of_order_is_decided_in_this_method": false}, "notes_on_the_results": {"notes": ["Every transition is moved up by 1.81 eV, which makes the least direct gap 2.32 eV, as in HSE06. The band gap in HSE06 is 2.13 eV, and without phonons nothing is absorbed between the two.", "The transition across r²SCAN's least direct gap, at a point near k = (0.28, 0, 0), is forbidden or nearly so: its Kane energy 2|p|²/m is under 0.01 eV. No transition at that point up to 3.0 eV higher has a mean Kane energy of 1 eV.", "Some polarisation reaches 1 per μm at 2.35 eV, and at 2.50 eV all of them do, a spread of 0.15 eV. By axis, it is first reached at 2.50 eV along a, 2.39 eV along b and 2.35 eV along c.", "Up to 9 eV, the mean ε₂, smoothed by 0.1 eV, has peaks of 3.0 at 2.8 eV, 0.24 at 5.4 eV and 2.0 at 7.6 eV.", "The mean index rises by 0.2915 from 656 to 486 nm, for an Abbe number of 2.6, which doesn't count, since the crystal absorbs at or near those wavelengths.", "The mean indices, the absorption, its onsets and the efficiency are from n and k averaged over the three principal polarisations, whose permittivities are the eigenvalues of the complex tensor. The electronic permittivity is the mean of those eigenvalues in the static limit, and so needn't be the mean index squared.", "Sunlight (AM1.5G) offers 11.9 mA/cm² above the band gap of 2.13 eV, of which a film 500 nm thick on a mirror, with no reflection at its front, absorbs 6.7 by direct transitions. With only the radiative loss of a perfect absorber with that gap, a film's efficiency would be 11.3%. That is as uncertain as the absorption near the edge.", "The shift exceeds the gap that it corrects, so the strength of the absorption near the edge is uncertain. Where that absorption is strong, the index is uncertain too, even at long wavelengths. A first run for the transitions at the least direct gap, which isn't listed, settled in another electronic state. It was repeated from the ground state's saved density, and its time includes finding that density again. That density is from an SCF without the optical output, with a smearing of 0.05 eV, starting moments of up to 0.80 μB (the ground state's reach 0.33) and the setting algorithm: direct_min, after 3 other starts had missed the state. The listed iterations are the optical run's alone. In a magnet one shift for all transitions is crude, and those within an ion's own shell, which colour many such crystals, are missing. Local fields, which are strong in a molecule or a molecular ion, would lower the index most along its bonds, and can halve the birefringence.", "The remaining notes are on the crystal's structure and ground state.", "The crystal's relaxation began in space group C2/m with 8 atoms in the primitive cell, and ended within 0.03 Å of the higher symmetry of space group Immm.", "The magnetic order is undecided, since the lowest states are too close to rank with confidence."]}, "run_times": {"this_property": ["HSE06 single point with band energies (8 atoms, 50 k-points, bands at 8 k-points, spin-polarised): 22 s on 16 vCPUs (Intel Xeon).", "r²SCAN single point with independent-particle optics (8 atoms, 240 k-points, 63 bands, k·p interpolation between the k-points, spin-polarised): 35 s on 16 vCPUs (Intel Xeon).", "r²SCAN single point with independent-particle optics (8 atoms, 240 k-points, 1 k-point for the optics, 12 empty bands, spin-polarised): 2.0 min on 16 vCPUs (Intel Xeon).", "Together these used 47 vCPU-minutes."]}}